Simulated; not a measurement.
{"formula": "GeO2", "space_group": "P4_2/mnm", "property": "point defect", "of": {"defect": "F on O's site"}, "method": {"name": "DD-RSH-CAM supercell at one k-point, with the atoms held where r²SCAN left them after a search in PBEsol, and corrected for its size", "program": "VASP 6.6.1, with our DFT code for the band gap and the permittivities, and pydefect 0.10.1 for the correction", "known_error": "Seventeen donors' levels were 0.19 eV from measured ones on average, but the six deeper than 0.1 eV were 0.4 off and the worst 1.7."}, "notes": ["Charges from +1 to −1 were calculated, in a supercell of 96 atoms whose images lie 10.5 Å apart. There, at one mean-value k-point, away from Γ, VASP relaxed eight defect structures with PBEsol, and then, with r²SCAN, the best at each charge that the defect held. A relaxation stops, often at its first step in the second functional, once it is predicted to gain under 4 meV more in the first or 8 meV in the second, and that gain is counted. One that runs out of steps may have up to 50 meV left. The size correction (after Kumagai and Oba) uses a static permittivity of 10.4 to 14.1 by axis.", "Only the nearest neighbours are listed, so longer bonds may be left out.", "The remaining notes are on the crystal's structure and ground state.", "The gap in r²SCAN is typically 20 to 30% too narrow, by our tests."], "caution": "Some of these results are doubtful; see the notes after them.", "values": {"host_band_gap_eV": 5.13, "stable_charges": [1, 0], "transition_levels": [{"charges": "+1/0", "above_valence_band_eV": 5.11, "below_conduction_band_eV": 0.02, "kind": "shallow donor"}]}, "structure": {"cell": {"a": 4.411, "c": 2.87}, "sites": [["Ge", "2a", 0, 0, 0], ["O", "4f", 0.306, 0.306, 0]], "relaxed_in": "r²SCAN", "starting_structure": "a calculated one from the Materials Project"}, "ground_state": {"method": "r²SCAN", "program": "our DFT code", "energy_above_hull_meV_per_atom": 0, "magnetic_order": "none"}, "notes_on_the_results": {"notes": ["VASP then ran DD-RSH-CAM on two of the defect's structures and on the perfect cell, with the atoms held. Those are the states that were stable in r²SCAN or might become so, and the hybrid hasn't tested any other charge. The valence-band top is the perfect cell's highest level, moved by r²SCAN's step from its k-point to the true top, and the gap of 5.1 eV is DD-RSH-CAM's by our DFT code. DD-RSH-CAM's share of exact exchange falls from 100% at short range to 25% at long range, which is the inverse of the crystal's electronic permittivity, and is half way between at 0.3 Å.", "As the Fermi level rises through the gap, the defect's charge goes from +1 to 0. (+1/0) is shallow: no deeper state of its electron was found, and a hydrogen-like model with a calculated band mass of 0.27 free-electron masses binds it by roughly 0.022 eV. No negative state was found to be stable in the gap.", "Counting from the valence-band top, the study from r²SCAN's energies, in HSE06's gap of 3.7 eV, has (+1/0) shallow, about 0.022 eV from the conduction-band bottom by a hydrogen-like model.", "At a charge of +1, it has 3 Ge at 2.01 to 2.05 Å and 1 O at 2.41 Å, where O had 3 Ge at 1.88 to 1.91 Å and 1 O at 2.42 Å.", "In DD-RSH-CAM some of the charge is in a band at a charge of 0, so that state is left out.", "At a charge of −1 the extra electrons spread widely from each of the search's usual starting structures that settled in PBEsol, whose conduction band lies too low. So four distorted starting structures were relaxed again at a k-point where that band lies 0.81 eV higher. None gave a settled structure with those electrons localised in the gap. A DX centre isn't ruled out.", "These further numbers aren't settled. A state at a charge of 0 isn't counted, since some of the charge is in a band. If it is counted, then by DD-RSH-CAM's own states, at +1 and 0, (+1/0) lies 0.43 eV inside the conduction band. The energy of so spread an electron depends on the cell. At its one k-point, the perfect crystal's lowest empty level lies 1.08 eV above the conduction-band bottom, and the electron gains up to 0.46 eV by exchange with itself.", "A shallow level's depth isn't the hybrid's own, since the model takes its mass and permittivity from the study in r²SCAN. In our tests on nine oxides of Zn, Cd or main-group metals, DD-RSH-CAM's gap was always wider than the measured one, by 0.7 eV on average. So this gap may be too wide, and levels may lie nearer one edge or both than is given.", "The remaining notes are on the crystal's structure and ground state.", "The crystal's relaxation began in space group Pnnm with 6 atoms in the primitive cell, and ended within 0.03 Å of the higher symmetry of space group P4_2/mnm."]}, "run_times": {"this_property": ["Our DFT code, r²SCAN DFPT permittivity and Born charges with their ground state (6 atoms, 250 k-points, further k-points of its own for the field's response): 10 s on 4 vCPUs (AMD EPYC).", "Our DFT code, RPA@r²SCAN dielectric matrix at one q-point with its ground state (6 atoms, 8 k-points, 501 empty bands, 150 eV screening cutoff): 4 s on 4 vCPUs (AMD EPYC).", "Our DFT code, DD-RSH-CAM single point (6 atoms, 200 k-points): 9 s on 16 vCPUs (AMD EPYC).", "Our DFT code, r²SCAN single point (6 atoms, 160 k-points): 4 s on 4 vCPUs (AMD EPYC).", "Our DFT code, HSE06 single point (6 atoms, 200 k-points): 8 s on 16 vCPUs (AMD EPYC).", "Our DFT code, r²SCAN single point with band energies (6 atoms, 490 k-points, bands at 4 k-points): 6 s on 4 vCPUs (AMD EPYC).", "Our DFT code, r²SCAN DFPT Γ-point phonons, permittivity and Born charges with their ground state (6 atoms, 250 k-points, further k-points of its own for the field's response): 23 s on 4 vCPUs (AMD EPYC).", "pydefect, finite-size charge corrections, 10 runs: 2 to 4 s each on 4 vCPUs (AMD EPYC), summing to 30 s.", "Its runs, timed or not, include those on the perfect crystal, and the semilocal search for the defect's structures."]}}